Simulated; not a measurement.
{"material": "amorphous SiO₂/largely crystalline HfO₂ with an oxide layer of 75% P and 25% Zr", "family": "dipole layers between amorphous silica and largely crystalline hafnia", "design": {"dopant": "Zr", "codopant": "P", "share": 75}, "added_cations_1e14_per_cm2": {"P": 5.44, "Zr": 1.81}, "method": "Learned potentials made this structure. NEP89 quenched the two films, and PET-MAD relaxed them, and then, with every mass set to 25 u, melted the middle of the stack at 5000 K, held it at 3200 K for 4.5 ps, cooled it to 1400 K in 9 ps and then to 100 K, and relaxed it. r²SCAN at 500 eV (PAW, Γ point, dipole correction) then relaxed it for up to 12 steps, towards 0.12 eV/Å. Atoms tagged 0 stayed where the potentials put them, and those tagged 2 moved as one body. The undoped stacks' and crystalline oxides' values were calculated beforehand in the DFT code, with the same PAW files. A threshold shift is the vacuum step of a blank, which is the same stack with a layer of HfO₂, less this stack's. In trials with P alone, no chain of bonds joined the silica to the hafnia in 3 of 16 cells. The shift of such a cell is that of two separate faces with the oxide between them, and not of a bonded gate stack.", "check_against_measurements": "This method missed its check: for six elements, differences between mean shifts were 0.32 V off, where 0.25 was allowed and predicting no change gives 0.44. That supports a large change's direction, and not its size. The other quantities are unchecked. No measured shift was compared for P. No measured shift was compared for Zr.", "limits": "There is no silicon channel, gate metal or fixed charge, and the layer was put at the interface by hand. The potentials have no explicit long-range electrostatics. PET-MAD's energies favour large dipoles more than r²SCAN's do, so it probably exaggerates differences between layers. The slab's free faces can set its gap. The melt's height is fixed by an assumed volume for each oxide, which the added thickness mostly repeats.", "note": "This is one small glass. Its step scatters from glass to glass by 0.6 to 1.2 V, depending on the layer, so only the mean of many is a prediction. A state's shares are as the DFT code divides it among the atoms, and another division would give other shares.", "zero_of_the_shifts": "The blank only adds HfO₂ to HfO₂, which should shift nothing, yet its vacuum step lies 0.26 ± 0.05 V from that of the stack with no layer, for an unknown cause. So the zero of these shifts is unsure by about that much, and those from the blank were mostly more negative than the measured ones.", "threshold_shift_of_all_cells_V": {"mean": -0.471, "standard_error": 0.108, "cells": 128, "mean_from_the_stack_with_no_layer": -0.206}, "r2SCAN": {"vacuum_step_hafnia_less_silica_eV": -2.026, "slab_gap_eV": 4.408, "highest_filled_state_shares": {"O": 0.95, "Si": 0.0, "Hf": 0.05, "Zr": 0.0, "P": 0.0}, "lowest_empty_state_shares": {"O": 0.36, "Si": 0.01, "Hf": 0.35, "Zr": 0.27, "P": 0.01}, "threshold_shift_V": 0.082, "largest_force_left_eV_per_angstrom": 0.098, "dopants": {"P": {"effective_coordination_number": 3.89, "oxygen_bond_angstrom": 1.533, "share_of_its_oxygens_on_Si": 0.1, "share_of_its_oxygens_on_Hf": 0.48}, "Zr": {"effective_coordination_number": 5.44, "oxygen_bond_angstrom": 2.089, "share_of_its_oxygens_on_Si": 0.4, "share_of_its_oxygens_on_Hf": 0.1}}, "Si_O_Si_bridges": 45, "oxygens_on_one_Si": 6, "O_O_bonds": 0}, "structure_from_the_learned_potentials": {"cell_angstrom": [10.5, 10.5, 30.0], "elements": "O O O O O Si Si O Si Si Si Si O O O O O O Si O O O Si O Si Si O Si Si O O O O O O Si O O O O Si O O O O Si Si Si O O O Si Si Si O O O O O O O Si O O O Si O O Si Si O O Hf Hf O Hf Hf O Hf O O O O O Hf O O O O Hf O O Hf Hf Hf Hf Hf O Hf O O Hf Hf O O O O O O O O Hf O O Hf O Hf O O O O O Hf O O Hf O O O O O Hf O O O O Hf O Hf O O O Hf O O Zr P O O O O P O P P O O O P O O O O P Zr O O O O O O", "tags": "111000101010110100111100010011000101110011101011010100111101110001110000212121122211121111122121111122212111222222222221211111122122211121121222111111111111111111111111111", "positions_angstrom": [[7.062, 0.694, 9.215], [1.053, 7.907, 9.526], [9.03, 10.214, 13.236], [3.056, 2.138, 5.291], [9.836, 2.84, 7.584], [6.588, 8.017, 8.54], [9.891, 5.971, 12.659], [6.633, 6.939, 7.336], [2.627, 8.249, 9.272], [5.746, 5.693, 6.848], [7.197, 5.038, 13.463], [9.728, 3.36, 6.029], [9.037, 10.14, 10.564], [4.202, 2.143, 12.654], [7.892, 8.933, 8.386], [2.277, 0.853, 11.394], [4.562, 0.267, 6.458], [6.863, 2.815, 7.524], [6.162, 7.493, 11.744], [1.573, 3.316, 11.552], [8.772, 4.834, 13.093], [6.355, 7.501, 10.104], [1.737, 2.535, 6.125], [1.404, 1.349, 7.201], [3.181, 6.99, 6.704], [0.68, 6.377, 9.945], [0.522, 5.616, 8.533], [4.098, 9.515, 7.325], [8.886, 0.588, 11.892], [3.878, 9.957, 12.848], [2.936, 9.624, 8.476], [5.341, 8.984, 8.214], [10.031, 4.957, 6.154], [10.17, 1.583, 11.979], [1.696, 6.51, 6.303], [1.03, 1.866, 11.163], [3.252, 8.53, 10.703], [2.032, 8.147, 13.057], [3.284, 7.019, 8.338], [5.412, 4.876, 8.21], [3.813, 0.767, 11.91], [0.621, 1.786, 9.624], [6.806, 6.156, 12.389], [1.871, 3.975, 6.893], [6.052, 3.896, 13.264], [6.883, 3.196, 5.929], [1.992, 4.794, 12.004], [4.459, 3.602, 13.245], [3.531, 8.483, 6.202], [3.51, 4.722, 12.585], [0.426, 2.668, 5.169], [3.415, 8.486, 12.3], [5.512, 3.273, 8.324], [0.095, 1.511, 8.156], [9.944, 6.251, 11.019], [6.965, 8.683, 12.471], [1.987, 5.762, 10.71], [0.852, 5.342, 13.027], [6.562, 4.777, 5.8], [4.982, 0.582, 10.807], [7.457, 1.42, 11.667], [8.382, 10.277, 9.086], [9.449, 0.382, 8.058], [4.343, 6.039, 6.124], [8.344, 2.953, 5.321], [6.332, 1.406, 10.456], [5.757, 2.837, 9.878], [4.664, 7.46, 12.396], [0.892, 5.282, 6.994], [4.426, 1.811, 6.082], [4.299, 2.592, 7.505], [5.72, 2.302, 5.234], [7.47, 1.794, 24.401], [0.296, 3.015, 20.767], [2.218, 0.65, 24.82], [0.393, 8.196, 20.687], [3.97, 1.8, 24.401], [7.484, 4.504, 19.175], [9.313, 8.783, 17.862], [2.214, 5.904, 24.828], [0.467, 3.053, 22.822], [9.218, 8.343, 24.77], [3.968, 6.619, 19.204], [7.569, 1.806, 16.448], [4.037, 2.77, 20.723], [5.722, 0.65, 24.824], [4.013, 4.101, 19.222], [0.172, 6.983, 17.838], [5.773, 9.426, 21.07], [7.587, 2.954, 20.698], [9.251, 1.833, 20.654], [0.465, 5.579, 23.014], [3.965, 7.054, 24.398], [2.288, 0.106, 19.298], [9.218, 9.711, 23.292], [5.612, 5.376, 19.281], [7.583, 8.185, 20.665], [5.678, 4.205, 21.118], [9.279, 5.178, 18.433], [9.227, 9.29, 21.25], [9.215, 5.902, 24.831], [0.467, 1.796, 24.401], [5.719, 9.715, 23.296], [5.882, 1.684, 20.874], [5.717, 5.906, 24.828], [0.482, 9.325, 19.02], [3.992, 9.356, 19.158], [2.312, 4.144, 21.18], [7.47, 0.328, 23.003], [5.717, 3.092, 24.776], [9.218, 3.088, 24.784], [2.217, 9.717, 23.292], [2.214, 8.345, 24.764], [0.466, 8.305, 22.811], [7.468, 7.051, 24.4], [0.466, 0.332, 23.006], [9.217, 4.461, 23.309], [7.477, 3.051, 22.822], [5.714, 8.346, 24.77], [4.009, 1.26, 19.364], [3.968, 8.306, 22.812], [6.727, 7.652, 15.501], [2.38, 5.331, 19.425], [2.2, 9.439, 21.086], [9.216, 0.401, 17.705], [5.727, 0.21, 19.416], [1.983, 6.922, 20.637], [7.472, 8.3, 22.814], [3.966, 5.578, 23.015], [1.806, 1.705, 20.372], [3.971, 0.332, 23.008], [5.717, 4.466, 23.306], [2.219, 3.091, 24.776], [0.465, 4.524, 19.339], [9.151, 4.298, 21.251], [6.003, 6.911, 20.543], [0.466, 7.053, 24.398], [3.03, 1.209, 15.242], [3.987, 8.036, 20.618], [9.216, 0.645, 24.822], [7.512, 9.147, 18.904], [7.469, 5.578, 23.014], [2.214, 4.464, 23.305], [3.969, 3.054, 22.819], [7.181, 5.293, 15.117], [8.001, 8.786, 14.162], [0.862, 6.057, 16.759], [10.31, 4.95, 16.615], [2.462, 9.214, 15.788], [3.889, 3.519, 14.797], [5.757, 0.205, 17.277], [8.444, 1.693, 17.807], [5.426, 1.717, 15.284], [2.002, 0.165, 15.901], [6.417, 0.782, 16.067], [1.148, 6.82, 15.481], [6.941, 10.315, 15.07], [9.226, 2.965, 17.931], [4.023, 2.329, 15.77], [3.941, 2.663, 17.169], [5.837, 5.847, 17.192], [9.485, 8.759, 15.861], [9.616, 7.376, 13.491], [6.933, 6.359, 16.267], [0.782, 8.562, 14.554], [7.328, 1.635, 18.892], [0.789, 0.192, 14.976], [9.191, 7.113, 19.809], [8.176, 6.553, 17.192], [2.152, 5.543, 17.382], [1.833, 0.607, 17.344]]}, "structure_after_r2SCAN": {"cell_angstrom": [10.5, 10.5, 30.0], "elements": "O O O O O Si Si O Si Si Si Si O O O O O O Si O O O Si O Si Si O Si Si O O O O O O Si O O O O Si O O O O Si Si Si O O O Si Si Si O O O O O O O Si O O O Si O O Si Si O O Hf Hf O Hf Hf O Hf O O O O O Hf O O O O Hf O O Hf Hf Hf Hf Hf O Hf O O Hf Hf O O O O O O O O Hf O O Hf O Hf O O O O O Hf O O Hf O O O O O Hf O O O O Hf O Hf O O O Hf O O Zr P O O O O P O P P O O O P O O O O P Zr O O O O O O", "tags": "111000101010110100111100010011000101110011101011010100111101110001110000212121122211121111122121111122212111222222222221211111122122211121121222111111111111111111111111111", "positions_angstrom": [[7.091, 0.711, 9.201], [1.099, 7.904, 9.579], [9.097, 10.144, 13.184], [3.056, 2.138, 5.291], [9.836, 2.84, 7.584], [6.588, 8.017, 8.54], [9.957, 5.87, 12.589], [6.633, 6.939, 7.336], [2.662, 8.248, 9.274], [5.746, 5.693, 6.848], [7.291, 4.973, 13.387], [9.728, 3.36, 6.029], [9.063, 10.127, 10.545], [4.27, 2.101, 12.586], [7.892, 8.933, 8.386], [2.32, 0.804, 11.367], [4.562, 0.267, 6.458], [6.863, 2.815, 7.524], [6.212, 7.464, 11.703], [1.644, 3.268, 11.505], [8.842, 4.721, 12.972], [6.37, 7.429, 10.071], [1.737, 2.535, 6.125], [1.404, 1.349, 7.201], [3.181, 6.99, 6.704], [0.738, 6.358, 9.934], [0.522, 5.616, 8.533], [4.098, 9.515, 7.325], [8.925, 0.567, 11.873], [3.921, 9.91, 12.823], [2.936, 9.624, 8.476], [5.341, 8.984, 8.214], [10.031, 4.957, 6.154], [10.217, 1.553, 11.975], [1.696, 6.51, 6.303], [1.074, 1.822, 11.148], [3.379, 8.504, 10.661], [2.084, 8.057, 12.936], [3.284, 7.019, 8.338], [5.412, 4.876, 8.21], [3.86, 0.714, 11.871], [0.635, 1.763, 9.618], [6.924, 6.19, 12.417], [1.871, 3.975, 6.893], [6.113, 3.876, 13.173], [6.883, 3.196, 5.929], [2.062, 4.742, 11.949], [4.526, 3.559, 13.174], [3.531, 8.483, 6.202], [3.58, 4.682, 12.524], [0.426, 2.668, 5.169], [3.492, 8.435, 12.258], [5.512, 3.273, 8.324], [0.095, 1.511, 8.156], [9.993, 6.184, 10.972], [7.008, 8.705, 12.34], [2.052, 5.72, 10.665], [0.921, 5.272, 12.975], [6.562, 4.777, 5.8], [5.036, 0.522, 10.777], [7.496, 1.408, 11.658], [8.391, 10.273, 9.079], [9.449, 0.382, 8.058], [4.343, 6.039, 6.124], [8.344, 2.953, 5.321], [6.36, 1.4, 10.449], [5.754, 2.824, 9.88], [4.734, 7.408, 12.391], [0.892, 5.282, 6.994], [4.426, 1.811, 6.082], [4.299, 2.592, 7.505], [5.72, 2.302, 5.234], [7.608, 1.539, 24.204], [0.432, 2.778, 20.568], [2.355, 0.395, 24.624], [0.525, 7.976, 20.486], [4.108, 1.546, 24.204], [7.614, 4.293, 18.977], [9.411, 8.598, 17.688], [2.352, 5.649, 24.632], [0.605, 2.799, 22.625], [9.355, 8.089, 24.573], [4.094, 6.385, 19.036], [7.65, 1.66, 16.262], [4.172, 2.537, 20.53], [5.86, 0.395, 24.627], [4.151, 3.883, 19.054], [0.318, 6.802, 17.702], [5.897, 9.195, 20.886], [7.725, 2.72, 20.497], [9.385, 1.603, 20.457], [0.603, 5.324, 22.817], [4.103, 6.799, 24.201], [2.422, -0.122, 19.106], [9.356, 9.456, 23.095], [5.743, 5.157, 19.121], [7.712, 7.962, 20.488], [5.824, 3.969, 20.935], [9.41, 4.982, 18.279], [9.362, 9.062, 21.057], [9.353, 5.647, 24.634], [0.604, 1.542, 24.204], [5.857, 9.46, 23.098], [6.027, 1.452, 20.685], [5.855, 5.651, 24.631], [0.597, 9.134, 18.836], [4.121, 9.121, 18.955], [2.439, 3.907, 20.984], [7.608, 0.074, 22.806], [5.855, 2.837, 24.578], [9.356, 2.834, 24.587], [2.354, 9.463, 23.095], [2.352, 8.09, 24.567], [0.604, 8.05, 22.614], [7.606, 6.796, 24.204], [0.604, 0.077, 22.809], [9.355, 4.206, 23.112], [7.615, 2.797, 22.625], [5.851, 8.091, 24.573], [4.14, 1.019, 19.207], [4.106, 8.051, 22.615], [6.823, 7.569, 15.422], [2.507, 5.102, 19.23], [2.337, 9.201, 20.89], [9.297, 0.205, 17.472], [5.868, -0.013, 19.232], [2.095, 6.687, 20.434], [7.61, 8.046, 22.617], [4.104, 5.323, 22.818], [1.93, 1.461, 20.188], [4.109, 0.077, 22.811], [5.855, 4.211, 23.109], [2.357, 2.836, 24.579], [0.59, 4.293, 19.145], [9.287, 4.066, 21.048], [6.138, 6.687, 20.365], [0.603, 6.798, 24.201], [3.064, 1.138, 15.072], [4.115, 7.816, 20.418], [9.354, 0.39, 24.625], [7.625, 8.956, 18.744], [7.607, 5.323, 22.817], [2.352, 4.21, 23.108], [4.107, 2.799, 22.622], [7.338, 5.21, 15.033], [8.066, 8.676, 14.013], [0.979, 5.894, 16.596], [10.401, 4.815, 16.426], [2.574, 9.118, 15.629], [3.97, 3.447, 14.728], [5.848, 0.048, 17.098], [8.551, 1.507, 17.599], [5.479, 1.602, 15.136], [2.083, 0.057, 15.746], [6.48, 0.655, 15.888], [1.273, 6.697, 15.349], [6.974, 10.203, 14.867], [9.361, 2.759, 17.735], [4.082, 2.211, 15.644], [4.014, 2.462, 17.058], [5.97, 5.729, 17.075], [9.574, 8.602, 15.709], [9.674, 7.27, 13.407], [7.059, 6.275, 16.169], [0.85, 8.442, 14.444], [7.452, 1.436, 18.698], [0.852, 0.064, 14.851], [9.314, 6.877, 19.663], [8.303, 6.461, 17.097], [2.262, 5.329, 17.188], [1.928, 0.478, 17.194]]}, "run_times": ["melt and quench of 2 cells with the learned potential PET-MAD, 64 runs (171 atoms): 2,041 to 5,690 s each on 4 vCPUs (AMD EPYC, Intel Xeon).", "r²SCAN relaxation, 128 runs (171 atoms): 149 to 889 s each on 16 vCPUs (AMD EPYC, Intel Xeon).", "HSE06 single point, 4 runs (171 atoms): 454 to 640 s each on 16 vCPUs (AMD EPYC, Intel Xeon)."]}